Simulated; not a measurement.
{"formula": "Ba2SrTe3", "space_group": "Immm", "property": "infrared spectrum", "method": {"name": "r²SCAN+rVV10, from the harmonic vibrations at Γ and the Born charges, with the response to a field in r²SCAN", "program": "dft", "known_error": "In our tests of r²SCAN on 200 measured infrared and Raman lines of 41 crystals, half of the frequencies were within 1.6% and nine in ten within 7%, soft ones worst, but no intensity was compared with a measurement."}, "notes": ["By symmetry, the optical modes are 2Ag + 2B2g + 2B3g, seen in Raman spectra alone; and 3B1u + 3B2u + 3B3u, seen in infrared spectra alone.", "Only a few kinds of bond are examined in naming a mode's motion, so it may also stretch others.", "The lines are at their harmonic, transverse frequencies. Stability away from Γ wasn't calculated. Intensities are areas, averaged over directions and for a mole of the formula as it's written. A relative one has the largest as 100, and is null where symmetry forbids the line. Brackets give the direction of the field that is absorbed. Only the main shares of the kinetic energy are given.", "The values leave out spin–orbit coupling.", "The remaining notes are on the crystal's structure and ground state.", "The gap in r²SCAN+rVV10 is typically 20 to 30% too narrow, by our tests.", "With spin–orbit coupling a gap in r²SCAN+rVV10 is usually too narrow, so it needn't be nearer the real one than the gap without."], "values": {"infrared_active_lines": 9, "strongest_line_cm-1": 108, "its_intensity_km_per_mol": 255, "total_intensity_km_per_mol": 882, "highest_polar_longitudinal_frequency_cm-1": 151, "lines": [{"frequency_cm-1": 58, "symmetry": "B3g", "relative_intensity": null, "raman_active": true, "kinetic_energy": "Te 50%, Ba 50%"}, {"frequency_cm-1": 63, "symmetry": "B2u (∥ b)", "relative_intensity": 2, "raman_active": false, "kinetic_energy": "Te 61%, Sr 21%, Ba 19%"}, {"frequency_cm-1": 65, "symmetry": "B2g", "relative_intensity": null, "raman_active": true, "kinetic_energy": "Ba 54%, Te 46%"}, {"frequency_cm-1": 69, "symmetry": "B3u (∥ a)", "relative_intensity": 5, "raman_active": false, "kinetic_energy": "Te 50%, Ba 27%, Sr 23%"}, {"frequency_cm-1": 86, "symmetry": "Ag", "relative_intensity": null, "raman_active": true, "kinetic_energy": "Te 62%, Ba 38%"}, {"frequency_cm-1": 88, "symmetry": "B1u (∥ c)", "relative_intensity": 18, "raman_active": false, "kinetic_energy": "Te 70%, Ba 25%"}, {"frequency_cm-1": 90, "symmetry": "B2g", "relative_intensity": null, "raman_active": true, "kinetic_energy": "Te 54%, Ba 46%", "motion": "stretches Ba–Te"}, {"frequency_cm-1": 93, "symmetry": "B2u (∥ b)", "relative_intensity": 58, "raman_active": false, "kinetic_energy": "Sr 67%, Te 33%", "motion": "stretches Sr–Te"}, {"frequency_cm-1": 101, "symmetry": "B3u (∥ a)", "relative_intensity": 11, "raman_active": false, "kinetic_energy": "Te 61%, Ba 27%", "motion": "stretches Ba–Te"}, {"frequency_cm-1": 105, "symmetry": "Ag", "relative_intensity": null, "raman_active": true, "kinetic_energy": "Ba 62%, Te 38%", "motion": "stretches Ba–Te"}, {"frequency_cm-1": 107, "symmetry": "B1u (∥ c)", "relative_intensity": 76, "raman_active": false, "kinetic_energy": "Te 64%, Ba 32%", "motion": "stretches Ba–Te"}, {"frequency_cm-1": 108, "symmetry": "B3u (∥ a)", "relative_intensity": 100, "raman_active": false, "kinetic_energy": "Sr 53%, Te 38%", "motion": "stretches Sr–Te"}, {"frequency_cm-1": 112, "symmetry": "B2u (∥ b)", "relative_intensity": 55, "raman_active": false, "kinetic_energy": "Te 55%, Ba 44%", "motion": "stretches Ba–Te"}, {"frequency_cm-1": 115, "symmetry": "B3g", "relative_intensity": null, "raman_active": true, "kinetic_energy": "Ba 50%, Te 50%", "motion": "stretches Ba–Te"}, {"frequency_cm-1": 119, "symmetry": "B1u (∥ c)", "relative_intensity": 21, "raman_active": false, "kinetic_energy": "Sr 79%", "motion": "stretches Sr–Te"}]}, "structure": {"cell": {"a": 4.873, "b": 6.917, "c": 14.644}, "sites": [["Ba", "4i", 0, 0, 0.3322], ["Sr", "2a", 0, 0, 0], ["Te", "2d", 0.5, 0, 0.5], ["Te", "4j", 0.5, 0, 0.1593]], "relaxed_in": "r²SCAN+rVV10", "starting_structure": "a calculated one from the Alexandria database"}, "ground_state": {"method": "r²SCAN+rVV10", "program": "dft", "energy_above_hull_meV_per_atom": 11, "magnetic_order": "none"}, "notes_on_the_results": {"notes": ["The Born charges, as means over directions and each element's atoms, are 2.53 for Ba, 2.38 for Sr and −2.48 for Te."]}, "run_times": {"this_property": ["r²SCAN+rVV10 finite-difference Γ-point phonons with their ground state (6 atoms, 64 k-points): 15 s on 16 vCPUs (AMD EPYC).", "r²SCAN DFPT permittivity and Born charges with their ground state (6 atoms, 64 k-points, further k-points of its own for the field's response): 17 s on 16 vCPUs (AMD EPYC).", "Together these used 8.5 vCPU-minutes."]}}